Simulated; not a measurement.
{"material": "Sb(0001) on V₂C(110) (ζ-Fe₂N structure)", "family": "metal films on conducting carbides and nitrides", "design": {"metal": "Sb(0001)", "substrate": "V2C(110)"}, "interface": "Sb(0001) on V₂C(110) (ζ-Fe₂N structure)", "metal_structure": "α-arsenic", "model": "A clean film on a clean face, at 0 K. It is strained to a common cell with at least six of its atoms to a layer, and never to a smaller one or a multiple of that, even where the two lattices match, so it usually meets the face at many different sites. The work of adhesion is the work to part them, or twice the metal's surface energy if that is less. The contact angle follows from it by the Young–Dupré equation.", "method": "r²SCAN+rVV10 with PAW at 450 eV, in the DFT code. The learned potential PET-MAD searched for the face's reconstruction and the film's placing, and DFT relaxed the lowest that it found, with the ceramic's lower half held and the film's outer layers rigid. There is no dipole correction. Each material's crystal and surface energy, and an insulator's band edges, were calculated once beforehand, and aren't among this design's timed runs.", "check_against_measurements": {"summary": "The work of adhesion was compared with published wetting, mostly read at second hand (Samsonov 1980, Xiao 1996, Nicholas 1998, Frage 2002, and others). Nearly all is of liquid drops, whose works were divided by 0.78, the median ratio of the liquids' measured tensions to the calculated surface energies. Only six pairs on these crystals were scored, too few for a verdict. Changes between Ag, Cu, Co and Ni on TiN were 0.89 J/m² off, against 1.68 for predicting none. The one change of substrate was 2.7 J/m² off, against a single doubtful angle for Co on ZrN, so the least change is supported only for a change of metal. On TiN and TiC, Ag, Cu, Co and Sn came out 0.5 to 1.2 J/m² too high. Pairs that reacted in the laboratory or were disputed were left out, though some are allowed here, such as Co on TiC. The angle was not scored, and the height is unchecked. Those six are all on the rock salt structure. Two that were found later, Cu on Mo₂C and Ag on Ti₂SnC, were missed by 0.1 and 0.2 J/m². The second was calculated to wet fully, so its value is just twice silver's surface energy. The other structures are unchecked, as are films of Sb, Bi and compounds.", "properties": {"work of adhesion": {"bar": "missed, with an error in a change of 1.30 J/m² where at most 0.45 was allowed, on 4 independent changes where 8 were needed", "least_change_taken_as_resolved": "1.5 J/m²"}}}, "warnings": ["To fit the cell, the film is strained by over 7% in one direction, far more than a thick film would hold. The work to part is that strained film's, while the metal's surface energy, which sets the contact angle and caps the work of adhesion, is the unstrained one."], "caution": "Some of these results are doubtful; see the notes after them.", "work_of_adhesion_J_per_m2": 0.6, "work_to_part_J_per_m2": 2.57, "work_to_part_before_sides_relax_J_per_m2": 3.94, "work_to_part_by_PET_MAD_J_per_m2": 2.06, "given_back_as_sides_relax_J_per_m2": {"film": 0.94, "ceramic": 0.42}, "contact_angle_degrees": 0, "metal_surface_energy_J_per_m2": 0.3, "ceramic_surface_energy_mean_of_both_faces_J_per_m2": 3.64, "first_layer_above_highest_ceramic_atom_angstrom": 1.29, "first_layer_to_nearest_ceramic_atom": {"Sb–V": {"least_angstrom": 2.58, "mean_angstrom": 2.64, "film_atoms": 9, "film_atoms_near_the_least": 9, "near_means_within_angstrom": 0.35}, "Sb–C": {"least_angstrom": 2.28, "mean_angstrom": 2.97, "film_atoms": 9, "film_atoms_near_the_least": 3, "near_means_within_angstrom": 0.35}}, "in_the_top_angstrom_of_a_cell_of_the_bare_face": "4 V and 2 C", "area_angstrom2": 145.5, "film_principal_strains": [0.0923, -0.0873], "angle_as_laid_between_film_shortest_in_plane_bond_and_face_shortest_repeat_degrees": 20.0, "k_mesh": [2, 2, 1], "crystals": ["V₂C is indexed in Pbcn, with a = 4.503 Å, b = 5.727 Å, c = 4.994 Å, as DFT relaxed it. It started from the Crystallography Open Database's entry 1533881, which PET-MAD relaxed first.", "Sb is indexed in R-3m, with a = 4.328 Å, c = 11.344 Å, as DFT relaxed it. It started from the Crystallography Open Database's entry 9009655, which PET-MAD relaxed first."], "structure_relaxed_by_PET_MAD": {"cell_angstrom": [[-7.286, 9.988, 0.0], [-7.286, -9.988, 0.0], [0.0, 0.0, 31.826]], "elements": ["V", "V", "V", "V", "V", "V", "V", "V", "V", "V", "V", "V", "V", "V", "V", "V", "C", "C", "C", "C", "C", "C", "C", "C", "C", "C", "C", "C", "C", "C", "C", "C", "V", "V", "V", "V", "V", "V", "V", "V", "V", "V", "V", "V", "V", "V", "V", "V", "V", "V", "V", "V", "V", "V", "V", "V", "V", "V", "V", "V", "V", "V", "V", "V", "C", "C", "C", "C", "C", "C", "C", "C", "C", "C", "C", "C", "C", "C", "C", "C", "V", "V", "V", "V", "V", "V", "V", "V", "V", "V", "V", "V", "V", "V", "V", "V", "V", "V", "V", "V", "V", "V", "V", "V", "V", "V", "V", "V", "V", "V", "V", "V", "C", "C", "C", "C", "C", "C", "C", "C", "C", "C", "C", "C", "C", "C", "C", "C", "V", "V", "V", "V", "V", "V", "V", "V", "V", "V", "V", "V", "V", "V", "V", "V", "Sb", "Sb", "Sb", "Sb", "Sb", "Sb", "Sb", "Sb", "Sb", "Sb", "Sb", "Sb", "Sb", "Sb", "Sb", "Sb", "Sb", "Sb", "Sb", "Sb", "Sb", "Sb", "Sb", "Sb", "Sb", "Sb", "Sb", "Sb", "Sb", "Sb", "Sb", "Sb", "Sb", "Sb", "Sb", "Sb", "Sb", "Sb", "Sb", "Sb", "Sb", "Sb", "Sb", "Sb", "Sb", "Sb", "Sb", "Sb", "Sb", "Sb", "Sb", "Sb", "Sb", "Sb"], "positions_angstrom": [[-10.632, -2.856, 5.5], [-3.346, 2.138, 5.5], [-10.632, 2.138, 5.5], [-3.346, -2.856, 5.5], [-6.988, 5.353, 5.5], [-6.988, 0.359, 5.5], [-14.273, 0.359, 5.5], [-6.988, -4.635, 5.5], [-11.749, -0.462, 6.363], [-4.463, 4.532, 6.363], [-4.463, -5.456, 6.363], [-4.463, -0.462, 6.363], [-8.106, -2.035, 6.362], [-8.106, -7.03, 6.362], [-8.106, 2.958, 6.362], [-8.106, 7.952, 6.362], [-13.554, -1.317, 5.989], [-6.268, 3.677, 5.989], [-6.268, -6.311, 5.989], [-6.268, -1.317, 5.989], [-9.911, -1.181, 5.989], [-9.911, -6.175, 5.989], [-9.911, 3.813, 5.989], [-2.626, -1.181, 5.989], [-7.427, -3.745, 7.144], [-7.427, -8.739, 7.144], [-7.427, 1.249, 7.144], [-7.427, 6.243, 7.144], [-11.07, -3.746, 7.144], [-3.784, 1.248, 7.144], [-11.07, 1.248, 7.144], [-3.784, -3.746, 7.144], [-9.254, -4.608, 7.074], [-1.968, 0.386, 7.074], [-9.254, 0.386, 7.074], [-9.254, 5.38, 7.074], [-5.611, 7.104, 7.074], [-5.611, 2.11, 7.074], [-12.897, 2.11, 7.074], [-5.611, -2.884, 7.074], [-10.301, -2.076, 7.968], [-3.015, 2.918, 7.968], [-10.301, 2.918, 7.968], [-3.015, -2.076, 7.968], [-13.944, -0.422, 7.967], [-6.658, 4.572, 7.967], [-6.658, -5.416, 7.967], [-6.658, -0.422, 7.967], [-7.798, -2.879, 8.883], [-7.798, -7.873, 8.883], [-7.798, 2.115, 8.883], [-7.798, 7.109, 8.883], [-4.155, 5.376, 8.883], [-4.155, 0.382, 8.883], [-11.441, 0.382, 8.883], [-4.155, -4.612, 8.883], [-8.856, -0.379, 9.702], [-8.856, -5.373, 9.702], [-8.856, 4.615, 9.702], [-1.57, -0.379, 9.702], [-12.499, -2.118, 9.702], [-5.213, 2.876, 9.702], [-5.213, -7.112, 9.702], [-5.213, -2.118, 9.702], [-7.048, 8.74, 9.756], [-7.048, 3.746, 9.756], [-7.048, -6.242, 9.756], [-7.048, -1.248, 9.756], [-10.691, -1.248, 9.756], [-3.406, 3.746, 9.756], [-10.691, 3.746, 9.756], [-3.406, -1.248, 9.756], [-8.201, -3.74, 10.649], [-8.208, -8.752, 10.669], [-8.182, 1.255, 10.647], [-8.191, 6.239, 10.656], [-11.841, -3.743, 10.658], [-4.55, 1.246, 10.664], [-11.838, 1.248, 10.637], [-4.55, -3.736, 10.643], [-6.379, 5.367, 10.693], [-6.376, 0.374, 10.689], [-13.679, 0.379, 10.693], [-6.385, -4.613, 10.677], [-10.031, -2.873, 10.685], [-2.742, 2.119, 10.703], [-10.014, 2.121, 10.682], [-2.732, -2.867, 10.699], [-11.094, -0.374, 11.528], [-3.796, 4.614, 11.545], [-11.075, 4.627, 11.501], [-3.792, -0.378, 11.571], [-7.444, -2.114, 11.538], [-7.458, -7.124, 11.544], [-7.422, 2.88, 11.559], [-7.452, 7.875, 11.541], [-12.285, -2.878, 12.426], [-5.018, 2.132, 12.424], [-12.315, 2.165, 12.359], [-5.028, -2.817, 12.378], [-8.673, -4.68, 12.373], [-1.394, 0.363, 12.464], [-8.639, 0.363, 12.384], [-8.624, 5.368, 12.43], [-13.379, -0.366, 13.295], [-6.051, 4.618, 13.355], [-6.089, -5.355, 13.143], [-6.082, -0.366, 13.383], [-9.737, -2.098, 13.294], [-2.408, 2.821, 13.362], [-9.722, 2.913, 13.243], [-2.438, -2.124, 13.343], [-11.577, -1.242, 13.314], [-4.235, 3.752, 13.323], [-11.58, 3.751, 13.276], [-4.277, -1.247, 13.389], [-7.938, -1.227, 13.32], [-7.913, -6.244, 13.365], [-7.896, 3.765, 13.371], [-7.917, 8.729, 13.352], [-5.399, 6.227, 14.267], [-5.421, 1.26, 14.213], [-12.712, 1.328, 14.087], [-5.481, -3.805, 14.065], [-9.028, -3.747, 14.082], [-1.751, 1.222, 14.317], [-9.043, 1.273, 14.116], [-9.082, 6.245, 14.22], [-10.87, -4.576, 14.25], [-3.588, 0.353, 14.433], [-10.898, 0.456, 14.108], [-3.608, -4.584, 14.112], [-7.235, 7.034, 14.149], [-7.24, 2.164, 14.331], [-7.25, -7.86, 14.318], [-7.234, -2.819, 14.308], [-8.583, -0.363, 15.046], [-8.129, -5.173, 15.044], [-8.416, 4.659, 15.109], [-0.871, -0.329, 15.114], [-12.096, -2.102, 15.046], [-4.602, 2.794, 15.0], [-11.991, 2.906, 15.043], [-4.701, -2.347, 15.039], [-10.167, -5.79, 16.641], [-3.671, 1.419, 17.276], [-6.299, -0.672, 16.215], [-9.694, -2.625, 16.15], [-6.406, 3.471, 16.85], [-9.656, 2.266, 16.141], [-12.873, 0.36, 16.162], [-7.413, 7.269, 16.763], [-4.06, -4.726, 16.705], [-11.917, -4.841, 18.813], [-6.566, 1.117, 18.735], [-9.188, 0.064, 17.921], [-12.225, -2.102, 18.052], [-8.776, 4.952, 17.982], [-14.05, 3.349, 16.918], [-8.129, -9.051, 17.792], [-2.888, -1.321, 16.666], [-6.731, -3.542, 17.044], [-7.845, -6.123, 21.034], [-2.179, -0.574, 21.034], [-6.226, -1.684, 21.034], [-10.274, -2.793, 21.034], [-4.607, 2.756, 21.034], [-8.655, 1.646, 21.034], [-12.702, 0.536, 21.034], [-7.036, 6.085, 21.034], [-11.083, 4.975, 21.034], [-10.004, -5.383, 22.545], [-4.338, 0.166, 22.545], [-8.385, -0.944, 22.545], [-12.433, -2.054, 22.545], [-6.766, 3.495, 22.545], [-10.814, 2.386, 22.545], [-14.861, 1.276, 22.545], [-9.195, 6.825, 22.545], [-5.956, -4.273, 22.545], [-12.163, -4.643, 24.816], [-6.496, 0.906, 24.816], [-10.544, -0.204, 24.816], [-14.591, -1.314, 24.816], [-8.925, 4.235, 24.816], [-12.972, 3.126, 24.816], [-9.734, -7.972, 24.816], [-4.068, -2.423, 24.816], [-8.115, -3.533, 24.816], [-7.845, -6.123, 26.326], [-2.179, -0.574, 26.326], [-6.226, -1.684, 26.326], [-10.274, -2.793, 26.326], [-4.607, 2.756, 26.326], [-8.655, 1.646, 26.326], [-12.702, 0.536, 26.326], [-7.036, 6.085, 26.326], [-11.083, 4.975, 26.326]]}, "structure_relaxed_by_DFT": {"cell_angstrom": [[-7.286, 9.988, 0.0], [-7.286, -9.988, 0.0], [0.0, 0.0, 31.826]], "elements": ["V", "V", "V", "V", "V", "V", "V", "V", "V", "V", "V", "V", "V", "V", "V", "V", "C", "C", "C", "C", "C", "C", "C", "C", "C", "C", "C", "C", "C", "C", "C", "C", "V", "V", "V", "V", "V", "V", "V", "V", "V", "V", "V", "V", "V", "V", "V", "V", "V", "V", "V", "V", "V", "V", "V", "V", "V", "V", "V", "V", "V", "V", "V", "V", "C", "C", "C", "C", "C", "C", "C", "C", "C", "C", "C", "C", "C", "C", "C", "C", "V", "V", "V", "V", "V", "V", "V", "V", "V", "V", "V", "V", "V", "V", "V", "V", "V", "V", "V", "V", "V", "V", "V", "V", "V", "V", "V", "V", "V", "V", "V", "V", "C", "C", "C", "C", "C", "C", "C", "C", "C", "C", "C", "C", "C", "C", "C", "C", "V", "V", "V", "V", "V", "V", "V", "V", "V", "V", "V", "V", "V", "V", "V", "V", "Sb", "Sb", "Sb", "Sb", "Sb", "Sb", "Sb", "Sb", "Sb", "Sb", "Sb", "Sb", "Sb", "Sb", "Sb", "Sb", "Sb", "Sb", "Sb", "Sb", "Sb", "Sb", "Sb", "Sb", "Sb", "Sb", "Sb", "Sb", "Sb", "Sb", "Sb", "Sb", "Sb", "Sb", "Sb", "Sb", "Sb", "Sb", "Sb", "Sb", "Sb", "Sb", "Sb", "Sb", "Sb", "Sb", "Sb", "Sb", "Sb", "Sb", "Sb", "Sb", "Sb", "Sb"], "positions_angstrom": [[-10.632, -2.856, 5.5], [-3.346, 2.138, 5.5], [-10.632, 2.138, 5.5], [-3.346, -2.856, 5.5], [-6.988, 5.353, 5.5], [-6.988, 0.359, 5.5], [-14.273, 0.359, 5.5], [-6.988, -4.635, 5.5], [-11.749, -0.462, 6.363], [-4.463, 4.532, 6.363], [-4.463, -5.456, 6.363], [-4.463, -0.462, 6.363], [-8.106, -2.035, 6.362], [-8.106, -7.03, 6.362], [-8.106, 2.958, 6.362], [-8.106, 7.952, 6.362], [-13.554, -1.317, 5.989], [-6.268, 3.677, 5.989], [-6.268, -6.311, 5.989], [-6.268, -1.317, 5.989], [-9.911, -1.181, 5.989], [-9.911, -6.175, 5.989], [-9.911, 3.813, 5.989], [-2.626, -1.181, 5.989], [-7.427, -3.745, 7.144], [-7.427, -8.739, 7.144], [-7.427, 1.249, 7.144], [-7.427, 6.243, 7.144], [-11.07, -3.746, 7.144], [-3.784, 1.248, 7.144], [-11.07, 1.248, 7.144], [-3.784, -3.746, 7.144], [-9.254, -4.608, 7.074], [-1.968, 0.386, 7.074], [-9.254, 0.386, 7.074], [-9.254, 5.38, 7.074], [-5.611, 7.104, 7.074], [-5.611, 2.11, 7.074], [-12.897, 2.11, 7.074], [-5.611, -2.884, 7.074], [-10.301, -2.076, 7.968], [-3.015, 2.918, 7.968], [-10.301, 2.918, 7.968], [-3.015, -2.076, 7.968], [-13.944, -0.422, 7.967], [-6.658, 4.572, 7.967], [-6.658, -5.416, 7.967], [-6.658, -0.422, 7.967], [-7.798, -2.879, 8.883], [-7.798, -7.873, 8.883], [-7.798, 2.115, 8.883], [-7.798, 7.109, 8.883], [-4.155, 5.376, 8.883], [-4.155, 0.382, 8.883], [-11.441, 0.382, 8.883], [-4.155, -4.612, 8.883], [-8.856, -0.379, 9.702], [-8.856, -5.373, 9.702], [-8.856, 4.615, 9.702], [-1.57, -0.379, 9.702], [-12.499, -2.118, 9.702], [-5.213, 2.876, 9.702], [-5.213, -7.112, 9.702], [-5.213, -2.118, 9.702], [-7.048, 8.74, 9.756], [-7.048, 3.746, 9.756], [-7.048, -6.242, 9.756], [-7.048, -1.248, 9.756], [-10.691, -1.248, 9.756], [-3.406, 3.746, 9.756], [-10.691, 3.746, 9.756], [-3.406, -1.248, 9.756], [-8.19, -3.742, 10.645], [-8.198, -8.754, 10.665], [-8.17, 1.25, 10.65], [-8.185, 6.234, 10.651], [-11.827, -3.743, 10.654], [-4.541, 1.252, 10.661], [-11.829, 1.251, 10.631], [-4.547, -3.732, 10.637], [-6.368, 5.365, 10.713], [-6.36, 0.363, 10.713], [-13.666, 0.378, 10.688], [-6.379, -4.613, 10.677], [-10.018, -2.87, 10.696], [-2.732, 2.12, 10.706], [-10.004, 2.123, 10.697], [-2.724, -2.867, 10.709], [-11.077, -0.369, 11.516], [-3.783, 4.612, 11.544], [-11.069, 4.635, 11.496], [-3.774, -0.374, 11.565], [-7.435, -2.116, 11.541], [-7.441, -7.122, 11.536], [-7.403, 2.872, 11.556], [-7.431, 7.87, 11.526], [-12.299, -2.857, 12.399], [-5.01, 2.132, 12.423], [-12.33, 2.19, 12.332], [-5.052, -2.793, 12.352], [-8.68, -4.68, 12.362], [-1.382, 0.347, 12.434], [-8.64, 0.341, 12.38], [-8.629, 5.342, 12.408], [-13.386, -0.325, 13.24], [-6.056, 4.622, 13.317], [-6.103, -5.35, 13.143], [-6.083, -0.358, 13.34], [-9.754, -2.118, 13.276], [-2.421, 2.777, 13.281], [-9.722, 2.91, 13.211], [-2.435, -2.129, 13.247], [-11.603, -1.227, 13.294], [-4.243, 3.746, 13.326], [-11.587, 3.765, 13.26], [-4.268, -1.234, 13.358], [-7.948, -1.249, 13.324], [-7.95, -6.25, 13.341], [-7.898, 3.748, 13.369], [-7.921, 8.728, 13.34], [-5.404, 6.233, 14.223], [-5.411, 1.257, 14.226], [-12.714, 1.342, 14.059], [-5.476, -3.786, 14.061], [-9.025, -3.766, 14.084], [-1.74, 1.211, 14.302], [-9.052, 1.27, 14.102], [-9.101, 6.248, 14.188], [-10.882, -4.589, 14.244], [-3.576, 0.348, 14.421], [-10.899, 0.475, 14.052], [-3.618, -4.548, 14.053], [-7.25, 7.016, 14.084], [-7.261, 2.124, 14.294], [-7.265, -7.849, 14.277], [-7.233, -2.859, 14.283], [-8.669, -0.41, 15.027], [-8.158, -5.214, 15.029], [-8.379, 4.689, 15.117], [-0.873, -0.363, 15.135], [-12.156, -2.083, 15.024], [-4.498, 2.749, 15.018], [-12.005, 2.924, 15.004], [-4.655, -2.319, 14.988], [-10.2, -5.714, 16.652], [-3.575, 1.454, 17.252], [-6.368, -0.715, 16.156], [-9.817, -2.63, 16.136], [-6.374, 3.617, 16.643], [-9.648, 2.332, 16.091], [-12.85, 0.359, 16.111], [-7.463, 7.275, 16.668], [-4.144, -4.698, 16.622], [-12.015, -4.806, 18.741], [-6.525, 1.22, 18.515], [-9.178, 0.141, 17.883], [-12.299, -2.07, 17.992], [-8.936, 5.055, 17.949], [-14.1, 3.256, 16.825], [-8.077, -9.181, 17.82], [-2.972, -1.301, 16.724], [-6.845, -3.584, 17.023], [-7.846, -6.11, 20.778], [-2.179, -0.561, 20.778], [-6.227, -1.671, 20.778], [-10.274, -2.781, 20.778], [-4.608, 2.768, 20.778], [-8.655, 1.658, 20.778], [-12.703, 0.548, 20.778], [-7.036, 6.097, 20.778], [-11.084, 4.988, 20.778], [-10.004, -5.37, 22.288], [-4.338, 0.178, 22.288], [-8.386, -0.931, 22.288], [-12.433, -2.041, 22.288], [-6.766, 3.508, 22.288], [-10.814, 2.398, 22.288], [-14.862, 1.288, 22.288], [-9.195, 6.837, 22.288], [-5.957, -4.261, 22.288], [-12.163, -4.631, 24.559], [-6.497, 0.918, 24.559], [-10.544, -0.191, 24.559], [-14.592, -1.301, 24.559], [-8.925, 4.248, 24.559], [-12.973, 3.138, 24.559], [-9.735, -7.96, 24.559], [-4.068, -2.411, 24.559], [-8.116, -3.521, 24.559], [-7.846, -6.11, 26.069], [-2.179, -0.561, 26.069], [-6.227, -1.671, 26.069], [-10.274, -2.781, 26.069], [-4.608, 2.768, 26.069], [-8.655, 1.658, 26.069], [-12.703, 0.548, 26.069], [-7.036, 6.097, 26.069], [-11.084, 4.988, 26.069]]}, "work_of_adhesion_is_capped": "The calculated work to part is larger than the metal's own work of cohesion, so the work of adhesion is the latter. The work to part is the interface's, and a margin of under about 0.1 J/m² doesn't settle which would break first.", "notes_on_the_results": {"warnings": ["The first layer's atoms have moved sideways against one another by 1.0 Å in rms, so that layer has turned or rearranged under the rest of the film, and the results are for that structure. In PET-MAD this placing takes 2.06 J/m² to part, against a median of 1.93 for all 16.", "The ceramic's top, from which the height is taken, is at its highest V, and 0.23 Å above the bare face's. Of the atoms in its outer 1 Å, 12 of 16 V have risen by 0.10 to 0.38 Å and 8 of 8 C have sunk by 0.11 to 0.36 Å. The rest have kept their heights within 0.1 Å.", "Relaxed from where they part, the two sides would give 2.92 J/m². The work to part is less, since a side lies lower when it's relaxed as it was first made.", "In every placing that PET-MAD tried, some atom left its layer, so this interface is not abrupt."]}, "run_times": ["search of a film's placings with PET-MAD (198 atoms): 607 s on 16 vCPUs (AMD EPYC).", "r²SCAN+rVV10 relaxation of a slab, 6 runs (54 to 198 atoms): 23 to 1,161 s each on 16 vCPUs (AMD EPYC)."]}